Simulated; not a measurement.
{"formula": "Li4UF8", "space_group": "Pnma", "property": "magnetic ground state among collinear orders", "method": {"name": "r²SCAN+U (U = 1 eV on uranium)", "program": "dft", "known_error": "On oxides and halides of Ce and uranium we have tested it on only two measured magnets, which are too few to give its error."}, "notes": ["The moments are spins alone, and a site's is that within a sphere whose radius is about 0.4 of its atom's shortest bond.", "The values with spin–orbit coupling rest on a further run, with no atom moved and the spins started along c. All the others leave it out. A small change in an actinide's spin doesn't show that the coupling matters little.", "The moments on uranium are the spins alone, without the orbital moment, which opposes the spin and is usually as large or larger. The real moments on uranium, and their order, may be quite different, or they may vanish.", "This is the lowest state found from 13 collinear starts.", "In our tests on UO₂, CeO₂ and CeF₃, the gap in r²SCAN+U was about 1 to 3 eV too narrow (against the measured gaps in Chen and Kaltsoyannis, J. Phys. Chem. C 126, 11426, 2022; Lukens et al., Chemical Science, 2023; and Itoh et al., Journal of Luminescence, 2009).", "With spin–orbit coupling a gap in r²SCAN+U is usually too narrow, so it needn't be nearer the real one than the gap without."], "caution": "Some of these results are doubtful; see the notes after them.", "values": {"magnetic_order": "ferromagnetic", "kind_of_order_is_decided_in_this_method": false, "net_moment_μB_per_formula_unit": 2.0, "magnetisation_T": 0.17, "site_moments_μB": {"U": 1.66}, "with_spin_orbit": {"sizes_of_spin_moments_μB": {"U": 1.57}, "net_spin_moment_μB_per_formula_unit": 1.9}, "without_it_on_the_same_k_points": {"sizes_of_spin_moments_μB": {"U": 1.66}, "net_spin_moment_μB_per_formula_unit": 2.0}}, "structure": {"cell": {"a": 9.717, "b": 10.038, "c": 5.777}, "sites": [["Li", "8d", 0.1019, 0.0787, 0.1283], ["Li", "8d", 0.1275, 0.0527, 0.6226], ["U", "4c", 0.3638, 0.25, 0.8698], ["F", "4c", 0.1883, 0.25, 0.6268], ["F", "4c", 0.2001, 0.25, 0.1308], ["F", "8d", 0.0174, 0.6093, 0.1329], ["F", "8d", 0.0175, 0.6134, 0.6141], ["F", "8d", 0.2406, 0.5305, 0.3774]], "relaxed_in": "r²SCAN+U (U = 1 eV on uranium)", "starting_structure": "a calculated one from the Materials Project"}, "ground_state": {"method": "r²SCAN+U", "program": "dft", "energy_above_hull_meV_per_atom": 13}, "notes_on_the_results": {"notes": ["The lowest orders that were compared lie within 1 meV per magnetic atom of each other, so in this method the crystal would order only below about 10 K, if at all, unless other pairs of spins couple more strongly.", "The magnetic order is undecided, since the lowest states are too close to rank with confidence. One of them has opposed spins and no net moment, and the values are for another.", "The electrons with a U may settle in several states, and this is the lowest that a search found in this cell.", "The ground state's band edges weren't searched for again with spin–orbit coupling, so its gap with that may be too wide."]}}